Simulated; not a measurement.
{"formula": "MnCO3", "space_group": "R-3c", "property": "the elastic constants, and the bulk, shear and Young's moduli, in HSE06", "method": {"name": "small strains in HSE06, starting from the crystal as relaxed in HSE06", "program": "dft", "run_in": "HSE06", "as_run": ["The DFT code strained the relaxed crystal in HSE06. Its stresses aren't corrected for its coarse k-mesh, since we make no such correction for a magnetic insulator."], "by_quantity": ["bulk modulus: HSE06, Hill's mean"], "in_general": "The crystal is relaxed in HSE06, with D3 dispersion if its ground state is in HSE06+D3 or has layers, chains or molecules, and strained slightly along each independent direction, in its magnetic order. Each cell's atoms are relaxed on a coarse k-mesh, and r²SCAN's change of stress on a fine one corrects for that, except in magnetic, correlated or nearly gapless insulators. The moduli are Hill's means at 0 K. The DFT code relaxes the crystal and each strained cell's atoms, and gives the stresses. Our own scripts combine them and fit the constants."}, "notes": ["The DFT code strained the relaxed crystal in HSE06. Its stresses aren't corrected for its coarse k-mesh, since we make no such correction for a magnetic insulator."], "values": {"bulk_modulus_in_HSE06_in_GPa": 107, "shear_modulus_in_HSE06_in_GPa": 46, "Young's_modulus_in_HSE06_in_GPa": 121}, "structure": {"cell": {"a": 4.775, "c": 15.747}, "sites": [["Mn", "6b", 0, 0, 0], ["C", "6a", 0, 0, 0.25], ["O", "18e", 0.268, 0, 0.25]], "relaxed_in": "HSE06", "starting_structure": "a measured one from the Crystallography Open Database"}, "notes_on_the_results": {"notes": ["Elastic constants in GPa (atoms relaxed under strains of about 1%, x along a and y in the plane of a and b): C₁₁ = 211, C₁₂ = 89.7, C₁₃ = 70.0, C₃₃ = 124, C₄₄ = 40.2, C₁₄ = 14.8.", "A polycrystal, by Hill's mean: bulk modulus 107 GPa, shear modulus 46.3 GPa, Young's modulus 121 GPa, Poisson's ratio 0.31."]}, "run_times": {"this_calculation": ["HSE06 relaxation in a fixed cell for the elastic constants, 5 runs (10 atoms, 36 k-points, spin-polarised): from 29 s (1 step) to 2.8 min (6 steps) on 16 vCPUs, summing to 9.9 min."]}}